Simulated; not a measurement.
{"formula": "YRhSb2", "space_group": "P4/nmm", "property": "electric field gradients and quadrupole couplings", "method": {"name": "r²SCAN", "program": "dft", "known_error": "In our tests on 74 crystals, none a known magnet or with a U, 83 quadrupole couplings lay typically 10% from the measured ones, but small ones can be far off, and in four salts with nearly degenerate d orbitals Fe's Mössbauer splittings were mostly 1.6 to 3 times too large."}, "notes": ["The gradients are for atoms at rest. Vzz is the tensor's principal value of largest size. A coupling is the size of eQVzz/h, for the isotope's tabulated quadrupole moment Q (Stone, IAEA, INDC(NDS)-0833, 2021). A site's number counts its element's sites in the structure's order.", "Spin–orbit coupling is left out, which can move the gradients at and beside Sb. In our tests it moved some heavy elements' by next to nothing, and Bi's in Bi₂Se₃ by over half.", "The gradients are those of the magnetic state, whose order, uneven filling of the orbitals or slight distortion can give a site a gradient or an asymmetry that the structure's symmetry forbids. Where it makes a site's atoms differ, the largest is given. An NQR line leaves out the hyperfine field of that order, which would split it.", "The remaining notes are on the crystal's structure and ground state.", "The magnetic orders were compared without spin–orbit coupling, which is strong on Rh, and can change which is lowest."], "caution": "Some of these results are doubtful; see the notes after them.", "values": {"sites": {"Y": {"Vzz_1e21_V_per_m2": -2.63, "asymmetry": 0.0}, "Rh": {"Vzz_1e21_V_per_m2": -0.48, "asymmetry": 0.0}, "Sb1": {"Vzz_1e21_V_per_m2": -31.5, "asymmetry": 0.0, "Vzz_axis": "along c", "isotope": "121Sb", "quadrupole_coupling_size_MHz": 414, "highest_NQR_line_MHz": 124}, "Sb2": {"Vzz_1e21_V_per_m2": 2.33, "asymmetry": 0.0, "Vzz_axis": "along c", "isotope": "121Sb", "quadrupole_coupling_size_MHz": 30.6, "highest_NQR_line_MHz": 9.19}}}, "structure": {"origin_choice": 2, "cell": {"a": 4.372, "c": 9.634}, "sites": [["Y", "2c", 0.25, 0.25, 0.2482], ["Rh", "2a", 0.75, 0.25, 0], ["Sb", "2b", 0.75, 0.25, 0.5], ["Sb", "2c", 0.25, 0.25, 0.8466]], "relaxed_in": "r²SCAN", "starting_structure": "a calculated one from the Alexandria database"}, "ground_state": {"method": "r²SCAN", "program": "dft", "energy_above_hull_meV_per_atom": 100, "magnetic_order": "ferromagnetic", "kind_of_order_is_decided_in_this_method": false}, "notes_on_the_results": {"notes": ["At Sb2, a coarser mesh of k-points changes the gradient by 7%.", "By Löwdin's projections, Sb1's p orbital along the axis of Vzz holds 1.38 electrons, and the two across it 1.03 each on average; Sb2's p orbital along the axis of Vzz holds 1.15 electrons, and the two across it 1.17 each on average. These counts move charge from anions to cations, so they compare only between sites with like neighbours, and to about 0.03 electron. In our tests such counts followed large changes of a gradient, but not always those of about 10%.", "At Y and Rh, a coarser mesh of k-points may change the gradient by up to a quarter, or by 0.04 × 10²¹ V/m² where it is small.", "The remaining notes are on the crystal's structure and ground state.", "The magnetic order is undecided, since the lowest states are too close to rank with confidence. DFT often gives a metal weak moments that the real one lacks, so this one's may not be real."]}, "run_times": {"this_property": ["r²SCAN single point with electric field gradients, 2 runs (8 atoms, spin-polarised): 35 s (1,024 k-points) and 49 s (2,028 k-points) on 16 vCPUs (AMD EPYC).", "r²SCAN single point (8 atoms, 486 k-points, spin-polarised): 75 s on 4 vCPUs (Intel Xeon).", "Together these used 27 vCPU-minutes."]}}